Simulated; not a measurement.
{"formula": "YMgFe", "space_group": "Cmcm", "property": "electric field gradients and quadrupole couplings", "method": {"name": "r²SCAN", "program": "dft", "known_error": "In our tests on 74 crystals, none a known magnet or with a U, 83 quadrupole couplings lay typically 10% from the measured ones, but small ones can be far off, and in four salts with nearly degenerate d orbitals Fe's Mössbauer splittings were mostly 1.6 to 3 times too large."}, "notes": ["The gradients are for atoms at rest. Vzz is the tensor's principal value of largest size. A coupling is the size of eQVzz/h, for the isotope's tabulated quadrupole moment Q (Stone, IAEA, INDC(NDS)-0833, 2021).", "The gradients are those of the magnetic state, whose order, uneven filling of the orbitals or slight distortion can give a site a gradient or an asymmetry that the structure's symmetry forbids. Where it makes a site's atoms differ, the largest is given. An NQR line leaves out the hyperfine field of that order, which would split it.", "The remaining notes are on the crystal's structure and ground state.", "r²SCAN puts the magnetic metals Cr, Fe and Co too low in energy beside many of their compounds, so one that has been made can seem unstable, most of all where that element is among its competing phases.", "r²SCAN can give a metal moments that are too large, or that the real one lacks, and can choose the wrong order."], "caution": "Some of these results are doubtful; see the notes after them.", "structure": {"cell": {"a": 3.756, "b": 17.789, "c": 4.033}, "sites": [["Y", "4c", 0, 0.0915, 0.25], ["Mg", "4c", 0, 0.296, 0.25], ["Fe", "4c", 0, 0.4631, 0.25]], "relaxed_in": "r²SCAN", "starting_structure": "a calculated one from the Alexandria database"}, "values": {"sites": {"Y": {"Vzz_1e21_V_per_m2": 3.08, "asymmetry": 0.91}, "Mg": {"Vzz_1e21_V_per_m2": -0.99, "asymmetry": 0.31, "Vzz_axis": "along b (towards a neighbouring Fe)", "isotope": "25Mg", "quadrupole_coupling_size_MHz": 4.77, "highest_NQR_line_MHz": 1.41}, "Fe": {"Vzz_1e21_V_per_m2": 7.43, "asymmetry": 0.07}}}, "ground_state": {"method": "r²SCAN", "program": "dft", "energy_above_hull_meV_per_atom": 114, "magnetic_order": "antiferromagnetic"}, "notes_on_the_results": {"notes": ["At Y and Fe, a coarser mesh of k-points may change the gradient by up to a quarter, or by 0.04 × 10²¹ V/m² where it is small.", "Where the asymmetry is near 1, Vzz's sign and axis say little."]}, "run_times": {"this_property": ["r²SCAN single point with electric field gradients, 2 runs (12 atoms, spin-polarised): 24 s (324 k-points) and 86 s (702 k-points) on 16 vCPUs (AMD EPYC)."]}}